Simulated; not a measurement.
{"material": "Rh₃Te₂ on β-Ga₂O₃(100)", "family": "contacts to zinc oxide and gallium oxide", "design": {"semiconductor": "beta-Ga2O3", "face": "(100)", "contact": "Rh3Te2"}, "name": "Rh₃Te₂ on β-Ga₂O₃(100)", "semiconductor": "beta-Ga2O3", "semiconductor_face": "(100)", "contact": "Rh3Te2", "contact_structure": "relaxed from COD 2310516", "contact_space_group": "Cmcm", "spin": "none, so any magnetic order is left out", "terminating_element": null, "segregated_element": null, "method": "Periodic cells of alternating semiconductor and contact, each with two interfaces and its own orientation of the contact, which takes the strain. The learned potential PET-MAD chose each cell's endings and arrangement. The DFT code then relaxed all but the semiconductor's middle in r²SCAN (PAW, 480 eV). A barrier joins r²SCAN's Fermi level to the bulk's HSE06 band edges through the electrostatic potential in that middle. It and the interface energy are means of the cell's two interfaces. The interface energy is against the bulk semiconductor and the strained contact, whose strain energy is the learned potential's, at the chemical potentials given, which are in the middle of any range that is left free, and against the pure element for any added atoms. That with no reservoir has each cell at the potentials that favour it least, of those that the two crystals allow. A relaxation has settled once its forces are under 0.12 eV/Å and the next step promises under 0.03 eV, or once they are under 0.35 eV/Å and two steps have gained under 0.03 eV.", "check_against_measurements": {"summary": "This method failed its comparison with measurements on such contacts. Against published electron barriers of 28 contacts on ZnO and β-Ga₂O₃, it was 0.57 eV off (root mean square), and 0.28 eV too low on average. The difference between two contacts was 0.75 eV off, which is worse than the 0.25 eV of predicting none, as it makes barriers vary with the metal far more than measured ones do. Compounds and interface energies are unchecked. That comparison came before the search was made to favour stoichiometric faces, and a rerun of most of its cases was still worse than predicting none. The calculated gaps of ZnO and β-Ga₂O₃ are only 2.50 and 4.19 eV, against a measured 3.35 (as quoted in Allen's thesis, University of Canterbury, 2008) and 4.88 (as quoted by Mock et al., Physical Review B 96, 245205, 2017), so hole barriers are probably too low. So these values are this method's, and aren't known to be a real contact's.", "properties": {}}, "notes": ["with one cell, the barrier is that of the arrangement found, and another search could give a different one", "every interface is clean and at 0 K; the search lets the outer 3 to 4 Å of each crystal mix, which for a reactive metal can take up most or all of the contact, as that may be only 11 Å thick", "the search is short and can miss the lowest arrangement, and the barriers have no image lowering or band bending", "the k-mesh is shifted to leave out the zone's centre, so states at a band's very edge aren't sampled; a negative barrier means that the Fermi level lies in the band, and its size is rough", "in choosing the cells, any more or less O than a stoichiometric face has was priced at whichever end of the semiconductor's range of chemical potentials favours it least"], "caution": "Some of these results are doubtful; see the notes after them.", "electron_barrier_eV": 0.87, "hole_barrier_eV": 3.32, "hse06_band_gap_eV": 4.19, "interface_energy_J_per_m2": 0.9, "interface_energy_with_no_reservoir_J_per_m2": 1.19, "values_are": "means over the cells", "cells_without_a_result": 0, "barrier_standard_error_eV": 0.27, "barrier_standard_error_is": "from the 0.27 eV by which such a contact's cells usually scatter", "chemical_potentials_against_the_elements_eV": {"Ga": -2.61, "O": -1.74, "Rh": -0.23, "Te": -0.35}, "cells": [{"contact_face": "(001)", "contact_strains_percent": [4.3, -3.1], "area_angstrom2": 70.6, "formula": "Ga64O96Rh40Te34", "electron_barrier_eV": 0.87, "hole_barrier_eV": 3.32, "interface_energy_J_per_m2": 0.9, "rough_electron_barriers_at_the_semiconductors_upper_and_lower_faces_from_the_field_in_its_middle_eV": [0.73, 1.0], "k_mesh": [4, 4, 1], "largest_force_eV_per_angstrom": 0.098, "relaxation_settled": true, "thickest_mixed_layer_angstrom": 0.0, "contact_atoms": 74, "contact_atoms_over_3.6_angstrom_from_the_semiconductors": 71, "structure_from_the_learned_potential": {"lattice_angstrom": [[6.077, 5.808, 0.0], [-6.077, 5.808, 0.0], [-1.888, 2.22, 47.588]], "species": ["Rh", "Rh", "Rh", "Te", "Te", "Te", "Rh", "Rh", "Rh", "Te", "Te", "Te", "Te", "Te", "O", "O", "O", "O", "O", "O", "O", "O", "Ga", "Ga", "Ga", "Ga", "Ga", "Ga", "Ga", "Ga", "O", "O", "O", "O", "O", "O", "O", "O", "Ga", "Ga", "Ga", "Ga", "Ga", "Ga", "Ga", "Ga", "O", "O", "O", "O", "O", "O", "O", "O", "O", "O", "O", "O", "O", "O", "O", "O", "Ga", "Ga", "Ga", "Ga", "Ga", "Ga", "Ga", "Ga", "O", "O", "O", "O", "O", "O", "O", "O", "Ga", "Ga", "Ga", "Ga", "Ga", "Ga", "Ga", "Ga", "O", "O", "O", "O", "O", "O", "O", "O", "O", "O", "O", "O", "O", "O", "O", "O", "Ga", "Ga", "Ga", "Ga", "Ga", "Ga", "Ga", "Ga", "O", "O", "O", "O", "O", "O", "O", "O", "Ga", "Ga", "Ga", "Ga", "Ga", "Ga", "Ga", "Ga", "O", "O", "O", "O", "O", "O", "O", "O", "O", "O", "O", "O", "O", "O", "O", "O", "Ga", "Ga", "Ga", "Ga", "Ga", "Ga", "Ga", "Ga", "O", "O", "O", "O", "O", "O", "O", "O", "Ga", "Ga", "Ga", "Ga", "Ga", "Ga", "Ga", "Ga", "O", "O", "O", "O", "O", "O", "O", "O", "Te", "Te", "Te", "Te", "Te", "Rh", "Rh", "Rh", "Rh", "Te", "Te", "Te", "Rh", "Rh", "Rh", "Rh", "Rh", "Rh", "Te", "Te", "Te", "Rh", "Rh", "Rh", "Te", "Te", "Te", "Rh", "Rh", "Rh", "Rh", "Rh", "Rh", "Te", "Te", "Te", "Rh", "Rh", "Rh", "Te", "Te", "Te", "Rh", "Rh", "Rh", "Rh", "Rh", "Rh", "Te", "Te", "Te", "Rh", "Rh", "Rh", "Te", "Te", "Te", "Rh", "Rh", "Rh"], "cartesian_positions_angstrom": [[-0.67, 1.434, -17.496], [-0.634, 5.285, -17.431], [-0.633, 9.212, -17.425], [2.875, 7.255, -17.417], [2.899, 3.411, -17.29], [-3.179, 5.281, -17.285], [-4.475, 7.252, -16.194], [1.65, 5.403, -16.019], [1.644, 9.091, -16.008], [-0.248, 7.249, -15.592], [-0.154, 11.14, -15.597], [-0.144, 3.366, -15.614], [3.11, 5.837, -13.958], [-2.949, 2.801, -13.972], [1.521, 1.694, -10.982], [-1.511, 1.684, -10.997], [1.509, 7.492, -10.995], [-1.52, 7.5, -10.989], [1.509, 10.015, -10.968], [1.523, 4.206, -10.975], [-1.509, 4.206, -10.964], [-1.522, 10.012, -10.974], [-3.041, 2.953, -10.732], [0.005, 2.944, -10.692], [-0.007, 8.752, -10.698], [3.038, 2.94, -10.695], [1.519, 5.855, -10.084], [-4.557, 5.859, -10.086], [4.559, 5.854, -10.084], [-1.517, 5.859, -10.086], [-3.037, 5.87, -9.032], [3.039, 5.867, -9.031], [0.0, 0.062, -9.03], [0.001, 5.869, -9.029], [-3.038, 2.913, -8.832], [0.003, 2.916, -8.809], [-0.003, 8.723, -8.812], [3.04, 2.917, -8.809], [-1.525, 2.95, -7.796], [1.524, 8.757, -7.797], [1.521, 2.95, -7.782], [-1.518, 8.759, -7.782], [-3.038, 5.765, -7.066], [3.038, 5.769, -7.064], [0.001, 11.574, -7.065], [-0.0, 5.766, -7.065], [-1.52, 4.567, -6.96], [-4.555, 4.566, -6.959], [1.521, 4.57, -6.953], [4.558, 4.57, -6.952], [4.556, 7.155, -6.87], [1.521, 7.155, -6.87], [-4.556, 7.152, -6.868], [-1.519, 7.152, -6.868], [-3.038, 5.968, -5.047], [0.001, 0.159, -5.048], [0.001, 5.967, -5.048], [3.039, 5.968, -5.046], [-3.038, 8.578, -4.931], [0.0, 2.77, -4.931], [0.0, 8.578, -4.931], [3.038, 8.578, -4.931], [-1.519, 7.369, -4.864], [1.519, 1.561, -4.864], [1.519, 7.369, -4.864], [-1.519, 1.561, -4.864], [-3.038, 4.38, -4.054], [0.0, 10.188, -4.054], [0.0, 4.38, -4.054], [3.038, 4.38, -4.054], [-1.519, 4.423, -3.02], [-4.557, 4.423, -3.02], [1.519, 4.423, -3.02], [4.557, 4.423, -3.02], [-1.519, 7.234, -2.931], [-4.557, 7.234, -2.931], [1.519, 7.234, -2.931], [4.557, 7.234, -2.931], [0.0, 7.276, -1.897], [-3.038, 7.276, -1.897], [3.038, 7.276, -1.897], [0.0, 1.469, -1.897], [-1.519, 4.288, -1.087], [1.519, 10.096, -1.087], [1.519, 4.288, -1.087], [-1.519, 10.096, -1.087], [0.0, 3.079, -1.02], [-3.038, 3.079, -1.02], [3.038, 3.079, -1.02], [0.0, 8.886, -1.02], [0.0, 5.69, -0.913], [-3.038, 5.69, -0.913], [3.038, 5.69, -0.913], [0.0, 11.498, -0.913], [-1.519, 4.504, 0.913], [-4.557, 4.504, 0.913], [1.519, 4.504, 0.913], [4.557, 4.504, 0.913], [-1.519, 7.116, 1.02], [-4.557, 7.116, 1.02], [1.519, 7.116, 1.02], [4.557, 7.116, 1.02], [0.0, 5.907, 1.087], [-3.038, 5.907, 1.087], [3.038, 5.907, 1.087], [0.0, 0.099, 1.087], [-1.519, 2.918, 1.897], [1.519, 8.726, 1.897], [1.519, 2.918, 1.897], [-1.519, 8.726, 1.897], [0.0, 2.961, 2.931], [-3.038, 2.961, 2.931], [3.038, 2.961, 2.931], [0.0, 8.769, 2.931], [0.0, 5.772, 3.02], [-3.038, 5.772, 3.02], [3.038, 5.772, 3.02], [0.0, 11.58, 3.02], [1.519, 5.814, 4.054], [-1.519, 5.814, 4.054], [4.557, 5.814, 4.054], [-4.557, 5.814, 4.054], [0.0, 2.826, 4.864], [3.038, 8.634, 4.864], [-3.038, 8.634, 4.864], [0.0, 8.634, 4.864], [1.519, 1.616, 4.931], [-1.519, 1.616, 4.931], [-1.519, 7.424, 4.931], [1.519, 7.424, 4.931], [1.519, 4.228, 5.054], [-1.52, 4.229, 5.054], [-1.52, 10.036, 5.054], [1.519, 10.036, 5.054], [0.001, 3.041, 6.875], [-3.038, 3.042, 6.874], [3.04, 3.039, 6.878], [-0.002, 8.848, 6.876], [3.038, 5.623, 6.967], [-0.002, 11.432, 6.967], [-0.002, 5.625, 6.971], [-3.039, 5.626, 6.974], [4.556, 4.425, 7.064], [-4.56, 4.428, 7.062], [1.517, 4.427, 7.063], [-1.521, 4.429, 7.061], [3.041, 7.245, 7.786], [0.002, 1.437, 7.789], [-0.001, 7.246, 7.796], [-3.035, 7.247, 7.802], [1.523, 7.28, 8.818], [4.558, 7.277, 8.818], [-4.56, 7.278, 8.826], [-1.516, 7.278, 8.834], [-1.52, 10.133, 9.041], [1.518, 4.322, 9.036], [1.514, 10.131, 9.035], [-1.52, 4.321, 9.036], [-3.042, 4.336, 10.079], [3.036, 4.341, 10.088], [-0.001, 10.149, 10.09], [0.0, 4.338, 10.085], [1.524, 7.25, 10.7], [4.556, 7.246, 10.7], [-4.563, 7.253, 10.71], [-1.515, 7.257, 10.726], [-0.0, 0.184, 10.981], [0.014, 5.987, 10.975], [3.041, 5.99, 10.982], [-3.043, 5.982, 10.981], [3.037, 8.506, 11.0], [0.007, 8.512, 11.009], [-0.008, 2.703, 11.013], [-3.048, 8.508, 10.999], [-1.736, 7.023, 13.944], [-1.707, 4.164, 13.838], [1.46, 5.556, 14.691], [0.783, 9.407, 14.727], [0.772, 1.671, 14.706], [-3.558, 5.543, 15.107], [-0.061, 7.137, 15.986], [-0.072, 3.948, 15.93], [-0.13, 11.342, 16.209], [3.914, 7.353, 16.499], [-2.103, 9.512, 16.751], [-2.003, 5.446, 17.1], [1.879, 9.441, 17.11], [-4.17, 7.514, 17.079], [2.036, 5.527, 17.172], [-1.708, 7.583, 18.55], [-1.7, 3.232, 18.429], [4.407, 5.742, 18.586], [0.877, 7.526, 18.563], [0.843, 3.583, 18.546], [-5.164, 5.607, 18.634], [-4.088, 7.562, 20.053], [2.033, 9.477, 20.036], [1.986, 5.578, 20.037], [-2.128, 5.641, 20.615], [3.923, 7.508, 20.579], [-2.127, 9.497, 20.465], [-0.15, 7.546, 20.993], [-0.203, 3.68, 20.957], [-0.165, 11.403, 21.017], [-2.542, 7.569, 22.46], [-2.543, 3.644, 22.467], [3.525, 5.564, 22.462], [0.937, 1.748, 22.452], [0.942, 9.472, 22.442], [0.936, 5.594, 22.442], [-0.164, 7.533, 23.911], [-0.164, 3.674, 23.899], [-0.169, 11.423, 23.918], [-2.128, 5.611, 24.372], [3.952, 7.522, 24.387], [-2.111, 9.473, 24.39], [-4.087, 7.543, 24.872], [1.993, 9.484, 24.852], [1.99, 5.615, 24.869], [-1.714, 7.537, 26.314], [-1.717, 3.657, 26.282], [4.363, 5.575, 26.317], [0.89, 7.538, 26.315], [0.902, 3.673, 26.31], [-5.183, 5.612, 26.318], [-4.084, 7.55, 27.802], [2.0, 9.482, 27.737], [1.993, 5.61, 27.801], [-2.076, 5.601, 28.224], [4.002, 7.532, 28.226], [-2.109, 9.473, 28.283], [-0.144, 7.518, 28.707], [-0.168, 3.672, 28.654], [-0.141, 11.44, 28.709]]}, "structure_relaxed_in_r2scan": {"lattice_angstrom": [[6.077, 5.808, 0.0], [-6.077, 5.808, 0.0], [-1.977, 2.206, 47.555]], "species": ["Rh", "Rh", "Rh", "Te", "Te", "Te", "Rh", "Rh", "Rh", "Te", "Te", "Te", "Te", "Te", "O", "O", "O", "O", "O", "O", "O", "O", "Ga", "Ga", "Ga", "Ga", "Ga", "Ga", "Ga", "Ga", "O", "O", "O", "O", "O", "O", "O", "O", "Ga", "Ga", "Ga", "Ga", "Ga", "Ga", "Ga", "Ga", "O", "O", "O", "O", "O", "O", "O", "O", "O", "O", "O", "O", "O", "O", "O", "O", "Ga", "Ga", "Ga", "Ga", "Ga", "Ga", "Ga", "Ga", "O", "O", "O", "O", "O", "O", "O", "O", "Ga", "Ga", "Ga", "Ga", "Ga", "Ga", "Ga", "Ga", "O", "O", "O", "O", "O", "O", "O", "O", "O", "O", "O", "O", "O", "O", "O", "O", "Ga", "Ga", "Ga", "Ga", "Ga", "Ga", "Ga", "Ga", "O", "O", "O", "O", "O", "O", "O", "O", "Ga", "Ga", "Ga", "Ga", "Ga", "Ga", "Ga", "Ga", "O", "O", "O", "O", "O", "O", "O", "O", "O", "O", "O", "O", "O", "O", "O", "O", "Ga", "Ga", "Ga", "Ga", "Ga", "Ga", "Ga", "Ga", "O", "O", "O", "O", "O", "O", "O", "O", "Ga", "Ga", "Ga", "Ga", "Ga", "Ga", "Ga", "Ga", "O", "O", "O", "O", "O", "O", "O", "O", "Te", "Te", "Te", "Te", "Te", "Rh", "Rh", "Rh", "Rh", "Te", "Te", "Te", "Rh", "Rh", "Rh", "Rh", "Rh", "Rh", "Te", "Te", "Te", "Rh", "Rh", "Rh", "Te", "Te", "Te", "Rh", "Rh", "Rh", "Rh", "Rh", "Rh", "Te", "Te", "Te", "Rh", "Rh", "Rh", "Te", "Te", "Te", "Rh", "Rh", "Rh", "Rh", "Rh", "Rh", "Te", "Te", "Te", "Rh", "Rh", "Rh", "Te", "Te", "Te", "Rh", "Rh", "Rh"], "cartesian_positions_angstrom": [[-0.63, 1.449, -17.504], [-0.583, 5.27, -17.472], [-0.585, 9.234, -17.476], [2.931, 7.265, -17.406], [2.954, 3.407, -17.294], [-3.12, 5.305, -17.284], [-4.45, 7.258, -16.209], [1.68, 5.378, -16.078], [1.671, 9.143, -16.082], [-0.23, 7.253, -15.632], [-0.135, 11.136, -15.636], [-0.102, 3.389, -15.619], [2.987, 5.871, -13.919], [-3.107, 2.787, -13.911], [1.522, 1.684, -10.968], [-1.504, 1.677, -10.963], [1.498, 7.488, -10.944], [-1.525, 7.49, -10.965], [1.502, 10.012, -10.946], [1.523, 4.193, -10.943], [-1.503, 4.202, -10.939], [-1.522, 10.0, -10.941], [-3.039, 2.944, -10.754], [0.004, 2.936, -10.694], [-0.007, 8.743, -10.691], [3.039, 2.931, -10.686], [1.517, 5.844, -10.069], [-4.56, 5.852, -10.075], [4.558, 5.846, -10.075], [-1.518, 5.85, -10.073], [-3.039, 5.865, -9.016], [3.039, 5.857, -9.015], [-0.001, 0.053, -9.012], [-0.001, 5.858, -9.008], [-3.037, 2.915, -8.84], [0.004, 2.914, -8.806], [-0.006, 8.723, -8.801], [3.038, 2.913, -8.796], [-1.528, 2.946, -7.806], [1.529, 8.754, -7.807], [1.517, 2.948, -7.779], [-1.519, 8.757, -7.778], [-3.038, 5.76, -7.058], [3.038, 5.768, -7.057], [0.001, 11.57, -7.058], [-0.001, 5.761, -7.056], [-1.522, 4.56, -6.954], [-4.554, 4.56, -6.954], [1.52, 4.566, -6.943], [4.556, 4.567, -6.942], [4.554, 7.153, -6.864], [1.522, 7.153, -6.865], [-4.556, 7.147, -6.859], [-1.519, 7.147, -6.859], [-3.039, 5.971, -5.036], [-0.001, 0.164, -5.038], [-0.0, 5.972, -5.038], [3.037, 5.973, -5.034], [-3.038, 8.578, -4.931], [0.0, 2.77, -4.931], [0.0, 8.578, -4.931], [3.038, 8.578, -4.931], [-1.519, 7.369, -4.864], [1.519, 1.561, -4.864], [1.519, 7.369, -4.864], [-1.519, 1.561, -4.864], [-3.038, 4.38, -4.054], [0.0, 10.188, -4.054], [0.0, 4.38, -4.054], [3.038, 4.38, -4.054], [-1.519, 4.423, -3.02], [-4.557, 4.423, -3.02], [1.519, 4.423, -3.02], [4.557, 4.423, -3.02], [-1.519, 7.234, -2.931], [-4.557, 7.234, -2.931], [1.519, 7.234, -2.931], [4.557, 7.234, -2.931], [0.0, 7.276, -1.897], [-3.038, 7.276, -1.897], [3.038, 7.276, -1.897], [0.0, 1.469, -1.897], [-1.519, 4.288, -1.087], [1.519, 10.096, -1.087], [1.519, 4.288, -1.087], [-1.519, 10.096, -1.087], [0.0, 3.079, -1.02], [-3.038, 3.079, -1.02], [3.038, 3.079, -1.02], [0.0, 8.886, -1.02], [0.0, 5.69, -0.913], [-3.038, 5.69, -0.913], [3.038, 5.69, -0.913], [0.0, 11.498, -0.913], [-1.519, 4.504, 0.913], [-4.557, 4.504, 0.913], [1.519, 4.504, 0.913], [4.557, 4.504, 0.913], [-1.519, 7.116, 1.02], [-4.557, 7.116, 1.02], [1.519, 7.116, 1.02], [4.557, 7.116, 1.02], [0.0, 5.907, 1.087], [-3.038, 5.907, 1.087], [3.038, 5.907, 1.087], [0.0, 0.099, 1.087], [-1.519, 2.918, 1.897], [1.519, 8.726, 1.897], [1.519, 2.918, 1.897], [-1.519, 8.726, 1.897], [0.0, 2.961, 2.931], [-3.038, 2.961, 2.931], [3.038, 2.961, 2.931], [0.0, 8.769, 2.931], [0.0, 5.772, 3.02], [-3.038, 5.772, 3.02], [3.038, 5.772, 3.02], [0.0, 11.58, 3.02], [1.519, 5.814, 4.054], [-1.519, 5.814, 4.054], [4.557, 5.814, 4.054], [-4.557, 5.814, 4.054], [0.0, 2.826, 4.864], [3.038, 8.634, 4.864], [-3.038, 8.634, 4.864], [0.0, 8.634, 4.864], [1.519, 1.616, 4.931], [-1.519, 1.616, 4.931], [-1.519, 7.424, 4.931], [1.519, 7.424, 4.931], [1.519, 4.224, 5.042], [-1.519, 4.224, 5.041], [-1.52, 10.03, 5.04], [1.519, 10.031, 5.042], [-0.001, 3.042, 6.864], [-3.04, 3.042, 6.863], [3.04, 3.038, 6.868], [-0.004, 8.845, 6.867], [3.039, 5.623, 6.951], [-0.002, 11.433, 6.951], [-0.004, 5.627, 6.959], [-3.039, 5.629, 6.962], [4.557, 4.423, 7.06], [-4.56, 4.428, 7.058], [1.518, 4.427, 7.058], [-1.521, 4.429, 7.057], [3.038, 7.242, 7.782], [0.0, 1.435, 7.786], [-0.009, 7.243, 7.802], [-3.035, 7.245, 7.807], [1.522, 7.277, 8.805], [4.556, 7.275, 8.805], [-4.563, 7.275, 8.814], [-1.52, 7.276, 8.836], [-1.52, 10.135, 9.022], [1.519, 4.324, 9.014], [1.513, 10.134, 9.015], [-1.521, 4.324, 9.017], [-3.043, 4.337, 10.068], [3.035, 4.339, 10.078], [-0.001, 10.148, 10.082], [0.0, 4.337, 10.072], [1.522, 7.25, 10.692], [4.556, 7.244, 10.694], [-4.565, 7.251, 10.706], [-1.518, 7.254, 10.742], [-0.005, 0.184, 10.955], [0.018, 5.988, 10.938], [3.04, 5.991, 10.951], [-3.053, 5.984, 10.947], [3.036, 8.502, 10.962], [0.01, 8.509, 10.975], [-0.007, 2.697, 10.972], [-3.054, 8.509, 10.971], [-1.706, 7.039, 13.935], [-1.699, 4.128, 13.868], [1.502, 5.509, 14.673], [0.863, 9.368, 14.828], [0.814, 1.68, 14.78], [-3.483, 5.56, 15.124], [-0.041, 7.042, 15.967], [-0.072, 3.988, 15.96], [-0.136, 11.333, 16.255], [3.957, 7.309, 16.542], [-2.081, 9.546, 16.73], [-1.964, 5.462, 17.131], [1.931, 9.54, 17.225], [-4.156, 7.459, 17.175], [2.05, 5.522, 17.167], [-1.69, 7.608, 18.556], [-1.69, 3.25, 18.471], [4.392, 5.646, 18.634], [0.896, 7.559, 18.528], [0.856, 3.574, 18.544], [-5.179, 5.617, 18.649], [-4.095, 7.569, 20.11], [2.06, 9.521, 20.092], [1.994, 5.623, 20.059], [-2.152, 5.671, 20.6], [3.914, 7.499, 20.574], [-2.144, 9.493, 20.486], [-0.168, 7.555, 20.977], [-0.23, 3.75, 20.947], [-0.192, 11.436, 21.051], [-2.561, 7.584, 22.469], [-2.548, 3.608, 22.477], [3.523, 5.49, 22.476], [0.902, 1.785, 22.466], [0.926, 9.475, 22.449], [0.923, 5.613, 22.444], [-0.161, 7.556, 23.908], [-0.173, 3.707, 23.905], [-0.174, 11.432, 23.917], [-2.122, 5.614, 24.357], [3.95, 7.52, 24.374], [-2.102, 9.458, 24.401], [-4.077, 7.553, 24.866], [2.004, 9.5, 24.854], [2.009, 5.632, 24.866], [-1.72, 7.497, 26.305], [-1.723, 3.643, 26.267], [4.358, 5.589, 26.306], [0.899, 7.541, 26.304], [0.899, 3.676, 26.304], [-5.175, 5.621, 26.309], [-4.084, 7.56, 27.768], [2.014, 9.484, 27.711], [1.997, 5.601, 27.761], [-2.102, 5.596, 28.202], [3.971, 7.529, 28.197], [-2.105, 9.463, 28.239], [-0.198, 7.522, 28.675], [-0.238, 3.667, 28.634], [-0.199, 11.433, 28.678]]}}], "notes_on_the_results": {"notes": ["the search could add or remove atoms at the chemical potentials given, as if from a reservoir, and the interface energy includes what that gained; had the two crystals been their only source, with pure elements left over, the same cells would give 1.19 J/m², or less if those elements reacted in turn", "the valence edge is the highest level on the k-mesh, without spin–orbit coupling, so the gap and the hole barrier may be a little over this method's converged values"]}, "run_times": ["structure search with the learned potential PET-MAD (234 atoms): 754 s on 16 vCPUs (Intel Xeon).", "r²SCAN relaxation (234 atoms): 576 s on 16 vCPUs (AMD EPYC).", "r²SCAN single point (234 atoms): 1,941 s on 60 vCPUs (Intel Xeon)."]}